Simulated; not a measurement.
{"formula": "Ba3YRu2O9", "space_group": "P6_3/mmc", "property": "magnetic ordering temperature, exchange couplings and magnons", "method": {"name": "r²SCAN fit to collinear orders' energies, with a classical Monte Carlo", "program": "The DFT code and UppASD 6.0.2", "known_error": "On insulators in our tests, it came within a quarter of the measured ordering temperature for 8 of 17, and was mostly too high."}, "notes": ["The couplings are from the energies of collinear orders, with the relaxed crystal held. 9 runs were made, in cells of up to 60 atoms. The k-meshes have 30 to 50 points.", "The Curie–Weiss temperature is much rougher than an ordering temperature, and can have the wrong sign where couplings compete.", "With the same couplings, quantum spins S would have mean-field and Curie–Weiss temperatures (S + 1)/S times as large as these classical ones.", "The remaining notes are on the crystal's structure and ground state.", "r²SCAN can choose the wrong magnetic order, or give one to a crystal that really has none."], "caution": "Some of these results are doubtful; see the notes after them.", "structure": {"cell": {"a": 5.911, "c": 14.463}, "sites": [["Ba", "2b", 0, 0, 0.25], ["Ba", "4f", "1/3", "2/3", 0.0982], ["Y", "2a", 0, 0, 0], ["Ru", "4f", "1/3", "2/3", 0.6617], ["O", "6h", 0.5111, 0.0222, 0.25], ["O", "12k", 0.1757, 0.3514, 0.5886]], "relaxed_in": "r²SCAN", "starting_structure": "a calculated one from the Materials Project"}, "values": {"neel_temperature_K": null}, "ground_state": {"method": "r²SCAN", "program": "dft", "energy_above_hull_meV_per_atom": 0, "magnetic_order": "antiferromagnetic"}, "notes_on_the_results": {"notes": ["The fit is too poor for any of the figures below to be given as a value. Such a misfit comes from couplings of more than two spins, from orbitals that are filled differently in different orders, or from longer couplings than could be fitted.", "They are fitted to E = −Σ J e·e over pairs of unit vectors, so a positive J favours parallel spins. There are 4 couplings, out to 6.4 Å, which take in those of longer bonds. Of the couplings, 3 are too small to tell from none, and taken as none. The fit misses the energies by 14 meV per spin, where those energies span 130 meV per spin. The spins are Ru 2.5 μB, by the orders' net moments.", "The chief couplings in meV, each with the first atom's number of such neighbours: Ru–Ru +101.7 (1 at 2.55 Å).", "All of one atom's couplings add up to: Ru +102 meV.", "In the model this order is stable against every small turn, so no spiral, canting or other order lies lower.", "In a classical Monte Carlo (UppASD) it is disordered even at a twenty-fifth of the 394 K of mean field, so no ordering temperature or magnons are given. Its couplings of over a twentieth of the strongest join the spins only into small groups. The Curie–Weiss temperature is +394 K.", "The remaining notes are on the crystal's structure and ground state.", "Without a U, the gap in r²SCAN of a compound with moments on an open d shell can be several times too narrow.", "The ground state leaves out spin–orbit coupling, which is strong on Ru, and can change or remove the moments, and with them the order and any gap."]}, "run_times": {"this_property": ["r²SCAN single point, 3 runs (30 atoms, 50 k-points, spin-polarised): 28 to 50 s each on 4 vCPUs (AMD EPYC), summing to 2.0 min.", "r²SCAN single point, 6 runs (spin-polarised): from 11 s (30 atoms, 50 k-points) to 63 s (60 atoms, 30 k-points) on 16 vCPUs, summing to 4.0 min.", "UppASD, classical Heisenberg Monte Carlo temperature scan with the model's ground state and spin waves (4 spins and 2 couplings per cell, supercells of some thousands of spins): 6 s on 16 vCPUs (AMD EPYC).", "Together these used 74 vCPU-minutes."]}}